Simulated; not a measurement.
{"formula": "Ba8Pt5", "space_group": "Amm2", "property": "surface energy and work function", "of": {"face": "(0 1 0)", "terminations": ["Pt, with Ba at 0.30 Å beneath it as cut", "Ba, with Ba at 1.03 Å and Pt at 1.27 Å beneath it as cut"]}, "method": {"name": "r²SCAN on a slab", "program": "dft", "known_error": "In our r²SCAN tests, work functions were 0.2 eV too low on average and up to 0.7 (37 faces of 16 crystals), and five elements' mean surface energies within 21% of measurement; compounds' are untested."}, "notes": ["The surface stress is rough: in our test on one face of a metal, it went from 0.8 to 1.9 N/m with the mesh and the thickness.", "The cut breaks 12.7 Ba–Ba (3.69 to 4.01 Å) and 12.7 Ba–Pt (3.24 to 3.76 Å) bonds per nm², for the two new faces together.", "The slab's two sides differ, so its energy and stress are their means, and any pair of numbers is in the order of the terminations.", "The slab is bare and stoichiometric. A learned potential (PET-OMat) chose its cut and starting positions, from which r²SCAN relaxed it, with its middle held. A reconstruction may have been missed, and no other thickness was tried.", "The values leave out spin–orbit coupling."], "caution": "Some of these results are doubtful; see the notes after them.", "values": {"mean_surface_energy_J_per_m2": 0.4, "work_function_eV": [2.2, 2.28], "mean_tensile_surface_stress_averaged_over_directions_N_per_m": 0.6, "outer_atoms_move_out_from_slab_middle_A": [{"Pt": -0.31}, {"Ba": 0.28}]}, "structure": {"cell": {"a": 4.497, "b": 23.111, "c": 8.771}, "sites": [["Ba", "2a", 0, 0, 0], ["Ba", "2b", 0.5, 0, 0.3779], ["Ba", "4d", 0, 0.1037, 0.6459], ["Ba", "4d", 0, 0.2269, 0.3784], ["Ba", "4e", 0.5, 0.1484, 0.0665], ["Pt", "2b", 0.5, 0, 0.7433], ["Pt", "4d", 0, 0.0936, 0.2654], ["Pt", "4e", 0.5, 0.2141, 0.674]], "relaxed_in": "r²SCAN", "starting_structure": "a calculated one from the Open Quantum Materials Database", "slab": {"atoms": 13, "thickness_A": 11.6, "surface_cell": {"a": 4.5, "b": 8.77, "gamma": 90.0}}}, "ground_state": {"method": "r²SCAN", "program": "dft", "energy_above_hull_meV_per_atom": 47, "magnetic_order": "none"}, "notes_on_the_results": {"notes": ["The atoms of so soft a crystal can stay where the learned potential left them, with forces under the limit, so the outer atoms' moves are unsure."]}, "run_times": {"this_property": ["The learned potential PET-OMat, first guess at the structure, which DFT may not use (13 atoms): 8 s on 4 vCPUs (AMD EPYC).", "The learned potential PET-OMat, screening and relaxations of candidate slabs, 3 runs (at most 112 atoms): from 43 s (1 face) to 6.4 min (14 faces) on 16 vCPUs, summing to 8.2 min.", "r²SCAN relaxation in a fixed cell, 4 runs (cell with vacuum, 5 steps): from 42 s (13 atoms, 45 k-points) to 10 min (52 atoms, 18 k-points) on 16 vCPUs (Intel Xeon), summing to 15 min.", "r²SCAN single point, 8 runs: from 47 s (13 atoms, 624 k-points) to 6.0 min (52 atoms, 26 k-points, cell with vacuum) on 16 vCPUs (Intel Xeon), summing to 18 min.", "Together these used 11 vCPU-hours.", "These runs were for 4 cuts of its faces together."]}}